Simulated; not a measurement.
{"formula": "NaNi2IO6", "space_group": "R3", "property": "effective masses", "method": {"name": "r²SCAN+U without spin–orbit coupling or phonons, as the bare bands' conductivity masses, averaged over each edge's carriers at 300 K", "program": "The DFT code and BoltzTraP2 26.3.1"}, "notes": ["A carrier's mass is the harmonic mean over directions.", "The distance to the next band is the least at one k-point, among the states within 0.1 eV of the edge.", "A density-of-states mass is that of one band with both spins which would hold as many carriers.", "The moments are held in their order, which a real crystal may have lost at 300 K. Another order, even of nearly the same energy, can halve or double a heavy mass.", "These masses can depend strongly on the U, and with the same U two codes differed by a quarter in one of our tests. Real carriers in such a crystal may hop as small polarons, which are left out.", "Coordinates of k are in the reciprocal axes of the conventional cell.", "The remaining notes are on the crystal's structure and ground state.", "In our tests on oxides of divalent Mn or Ni, the gap in r²SCAN with a U was mostly too narrow, by up to 1.8 eV.", "r²SCAN+U can choose the wrong magnetic order, or give one to a crystal that really has none."], "caution": "Some of these results are doubtful; see the notes after them.", "values": {"electron_mass_mₑ": 0.54, "electron_density_of_states_mass_mₑ": 0.45, "effective_density_of_conduction_states_at_300_K_per_cm3": 7.6e+18, "conduction_bottom_at": "Γ", "distance_to_the_next_conduction_band_of_its_spin_eV": 1.38, "distance_to_the_conduction_bottom_of_the_other_spin_eV": 0.01, "hole_mass_mₑ": 15, "hole_masses_by_direction_mₑ": {"in the ab plane": 12, "along c": 27}, "hole_density_of_states_mass_mₑ": 12, "effective_density_of_valence_states_at_300_K_per_cm3": 9.9e+20, "valence_top_at": "near k = (0, 0, 1.14)", "distance_to_the_next_valence_band_of_its_spin_eV": 0.0, "distance_to_the_valence_top_of_the_other_spin_eV": 0.16}, "structure": {"cell": {"a": 5.193, "c": 14.294}, "sites": [["Na", "3a", 0, 0, 0], ["Ni", "3a", 0, 0, 0.2016], ["Ni", "3a", 0, 0, 0.7139], ["I", "3a", 0, 0, 0.5183], ["O", "9b", 0.0258, 0.3496, 0.1163], ["O", "9b", 0.0689, 0.6993, 0.2688]], "relaxed_in": "r²SCAN+U (U = 2.4 eV on Ni)", "starting_structure": "a calculated one from the Alexandria database"}, "ground_state": {"method": "r²SCAN+U", "program": "dft", "energy_above_hull_meV_per_atom": 0, "magnetic_order": "ferrimagnetic"}, "notes_on_the_results": {"notes": ["The remaining notes are on the crystal's structure and ground state.", "Its opposed Ni moments are equal, as in an antiferromagnet, and it counts as ferrimagnetic only because no symmetry relates their sites."], "on_the_method": {"known_error": "We have no test on magnets or on bands as narrow as its holes', whose masses depend strongly on the functional and the U, and whose real carriers often hop as small polarons."}}, "run_times": {"this_property": ["r²SCAN+U single point with band energies, 5 runs (10 atoms, 7×7×7 k-mesh, spin-polarised): from 10 s (bands at 90 k-points) to 78 s (bands at 302 k-points) on 16 vCPUs, summing to 2.8 min.", "r²SCAN+U single point with band energies, 2 runs (10 atoms, 7×7×7 k-mesh, spin-polarised): 17 s (bands at 3 k-points) and 18 s (bands at 1 k-point) on 4 vCPUs (AMD EPYC).", "BoltzTraP2, band interpolation and Boltzmann transport (10 atoms, 6 bands, 433 irreducible k-points): 28 s on 4 vCPUs (Intel Xeon).", "Together these used 49 vCPU-minutes."]}}